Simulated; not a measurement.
{"formula": "Ba2HfVS6", "space_group": "Fm-3m", "property": "electric field gradients and quadrupole couplings", "method": {"name": "r²SCAN", "program": "dft", "known_error": "In our tests on 74 crystals, none a known magnet or with a U, 83 quadrupole couplings lay typically 10% from the measured ones, but small ones can be far off, and in four salts with nearly degenerate d orbitals Fe's Mössbauer splittings were mostly 1.6 to 3 times too large."}, "notes": ["The gradients are for atoms at rest. Vzz is the tensor's principal value of largest size. A coupling is the size of eQVzz/h, for the isotope's tabulated quadrupole moment Q (Stone, IAEA, INDC(NDS)-0833, 2021).", "Spin–orbit coupling is left out, which can move the gradients at and beside Hf. In our tests it moved some heavy elements' by next to nothing, and Bi's in Bi₂Se₃ by over half.", "The gradients are those of the magnetic state, whose order, uneven filling of the orbitals or slight distortion can give a site a gradient or an asymmetry that the structure's symmetry forbids. Where it makes a site's atoms differ, the largest is given. An NQR line leaves out the hyperfine field of that order, which would split it.", "The remaining notes are on the crystal's structure and ground state.", "Without a U, r²SCAN can turn an insulating sulfide or selenide with moments into a metal, as r²SCAN did GaV₄S₈ in our tests, though most such metals had no gap in HSE06 either.", "r²SCAN can give a metal moments that are too large, or that the real one lacks, and can choose the wrong order."], "caution": "The crystal's structure or ground state is in some doubt; see the notes after the results.", "structure": {"cell": {"a": 9.733}, "sites": [["Ba", "8c", 0.25, 0.25, 0.25], ["Hf", "4a", 0, 0, 0], ["V", "4b", 0.5, 0.5, 0.5], ["S", "24e", 0.2561, 0, 0]], "relaxed_in": "r²SCAN", "starting_structure": "a calculated one from the Alexandria database"}, "values": {"sites": {"Ba": {"Vzz_1e21_V_per_m2": 0.0}, "Hf": {"Vzz_1e21_V_per_m2": 0.0}, "V": {"Vzz_1e21_V_per_m2": 0.0}, "S": {"Vzz_1e21_V_per_m2": 3.54, "asymmetry": 0.0, "Vzz_axis": "along ⟨100⟩ (along its bonds to Hf and V)", "isotope": "33S", "quadrupole_coupling_size_MHz": 5.94, "highest_NQR_line_MHz": 2.97}}}, "ground_state": {"method": "r²SCAN", "program": "dft", "energy_above_hull_meV_per_atom": 99, "magnetic_order": "ferromagnetic"}, "notes_on_the_results": {"notes": ["Among the atoms of S, Vzz lies along 3 different directions.", "By Löwdin's projections, S's p orbital along the axis of Vzz holds 1.51 electrons, and the two across it 1.61 each on average. These counts move charge from anions to cations, so they compare only between sites with like neighbours, and to about 0.03 electron. In our tests an imbalance of under 0.2 electron followed the gradient poorly.", "The remaining notes are on the crystal's structure and ground state.", "The V ions lie on a symmetry axis and, by a rough count from the net moment, may have their d level partly filled. Uniform strains that split it led to no clearly lower state, but no run started from a Jahn–Teller distortion that alternates from ion to ion. So r²SCAN could have missed a gap that needs such a distortion, or an order of the orbitals or charges."]}, "run_times": {"this_property": ["r²SCAN single point with electric field gradients, 2 runs (10 atoms, spin-polarised): 15 s (1,024 k-points) and 27 s (12×12×12 k-mesh) on 16 vCPUs.", "r²SCAN single point (10 atoms, 8×8×8 k-mesh, spin-polarised): 87 s on 4 vCPUs (Intel Xeon).", "Together these used 17 vCPU-minutes."]}}